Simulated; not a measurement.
{"formula": "TeBr2", "space_group": "P1", "property": "orbital make-up of the electronic states", "method": {"name": "r²SCAN+rVV10, with Löwdin's projections of the states", "program": "our DFT code", "known_error": "In our tests on 61 crystals, our DFT code and VASP agreed within 0.05 eV on a centre and 1 point on a share nine times in ten, but another choice of orbitals often changes a share by 10 to 60% of itself, and typically moves a centre by 0.1 eV, or by 0.3 for an early metal's d and 0.7 for a metal's p."}, "notes": ["Our DFT code projects the states on free atoms' orbitals, made orthogonal by Löwdin's method, and our own script averages over energy, so counts and shares are approximate.", "A shell's centre is the mean energy of the middle 80% of its filled states, over all its element's atoms, and its marks are the means around their 10% and 90% points. Its count includes its share of the bonds, so a formally empty shell has one too.", "Energies are from the valence-band top, and states are counted down to −17 eV. A shell may have gaps between its marks, so its centre is a mean and needn't be a level. Weight in a distant band can pull a mark far out, and the centre too.", "The shares of the highest filled and the lowest empty state are means over any states that are degenerate with them. Those within 0.3 eV can differ, since a flatter band nearby can outweigh that state.", "The rest of the states lies in shells that aren't named, such as most elements' outer s, or in no orbital, as between the atoms.", "These states are calculated without spin–orbit coupling, which would split Br 4p and Te 5p.", "The remaining notes are on the crystal's structure and ground state.", "The gap of a halide in r²SCAN+rVV10 is typically 25 to 35% too narrow, by our tests.", "With spin–orbit coupling a gap in r²SCAN+rVV10 is usually too narrow, so it needn't be nearer the real one than the gap without."], "caution": "The crystal's structure or ground state is in some doubt; see the notes after the results.", "structure": {"cell": {"a": 4.118, "b": 6.902, "c": 8.139, "alpha": 65.84, "beta": 94.79, "gamma": 74.4}, "sites": [["Te", "1a", 0, 0, 0], ["Te", "1a", 0.2694, 0.3625, 0.8956], ["Br", "1a", -0.0185, 0.2655, 0.6132], ["Br", "1a", 0.3822, 0.3632, 0.2065], ["Br", "1a", 0.6739, 0.7247, 0.7743], ["Br", "1a", 1.1118, 0.8491, 0.3473]], "relaxed_in": "r²SCAN+rVV10", "starting_structure": "a calculated one from the Alexandria database"}, "values": {"filled_shells": {"Te 5s": {"electrons_per_atom": 1.9, "centre_eV": -11.1, "lower_mark_eV": -15.0, "upper_mark_eV": -4.9}, "Te 5p": {"electrons_per_atom": 3.4, "centre_eV": null, "lower_mark_eV": null, "upper_mark_eV": -0.8}, "Br 4p": {"electrons_per_atom": 5.3, "centre_eV": -1.97, "lower_mark_eV": -4.5, "upper_mark_eV": -0.8}}, "shares_within_0.3_eV_of_the_valence_band_top_percent": {"Br 4p": 61, "Te 5p": 34, "Te 5s": 4, "the rest": 1}, "shares_within_0.3_eV_of_the_conduction_band_bottom_percent": {"Te 5p": 67, "Br 4p": 27, "Te 5s": 2, "the rest": 4}, "shares_of_the_highest_filled_state_percent": {"Br 4p": 60, "Te 5p": 34, "Te 5s": 4, "the rest": 1}, "shares_of_the_lowest_empty_state_percent": {"Te 5p": 71, "Br 4p": 23, "Te 5s": 2, "the rest": 4}}, "ground_state": {"method": "r²SCAN+rVV10", "program": "our DFT code", "energy_above_hull_meV_per_atom": 33, "magnetic_order": "none"}, "notes_on_the_results": {"notes": ["Part of Te 5p lies far down, among the s bands, which pull its lower mark down to −8.6 eV, and can pull its centre too, which comes out at −3.66 eV, so neither is given as a value.", "The remaining notes are on the crystal's structure and ground state.", "The crystal's relaxation moved far from the starting structure."]}, "run_times": {"this_property": ["Our DFT code, r²SCAN+rVV10 single point with density of states (6 atoms, 112 k-points, 1,080-point k-mesh for the density of states): 55 s on 16 vCPUs (Intel Xeon)."]}}